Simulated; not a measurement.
{"formula": "MnNiCu2", "space_group": "P4/mmm", "property": "electric field gradients and quadrupole couplings", "method": {"name": "r²SCAN", "program": "our DFT code", "known_error": "In our tests on 74 crystals, none a known magnet or with a U, 83 quadrupole couplings lay typically 10% from the measured ones, but small ones can be far off, and in four salts with nearly degenerate d orbitals Fe's Mössbauer splittings were mostly 1.6 to 3 times too large."}, "notes": ["The gradients are for atoms at rest. Vzz is the tensor's principal value of largest size. A coupling is the size of eQVzz/h, for the isotope's tabulated quadrupole moment Q (Stone, IAEA, INDC(NDS)-0833, 2021).", "The gradient at Ni is less sure than the known error says. In our repeats of gradients over 0.3 × 10²¹ V/m² that passed our other checks, our DFT code's and VASP's sizes differed by over a quarter at 17 of 48 sites of Ni and 12 of 44 of Ir, against 4% of all others.", "The gradients are those of the magnetic state, whose order, uneven filling of the orbitals or slight distortion can give a site a gradient or an asymmetry that the structure's symmetry forbids. Where it makes a site's atoms differ, the largest is given. An NQR line leaves out the hyperfine field of that order, which would split it.", "The remaining notes are on the crystal's structure and ground state.", "r²SCAN can give a metal moments that are too large, or that the real one lacks, and can choose the wrong order."], "caution": "Some of these results are doubtful; see the notes after them.", "values": {"sites": {"Mn": {"Vzz_1e21_V_per_m2": 1.63, "asymmetry": 0.0, "isotope": "55Mn", "quadrupole_coupling_size_MHz": 13.0, "highest_NQR_line_MHz": 3.9}, "Ni": {"Vzz_1e21_V_per_m2": -1.3, "asymmetry": 0.0, "isotope": "61Ni", "quadrupole_coupling_size_MHz": 5.08, "highest_NQR_line_MHz": 2.54}, "Cu": {"Vzz_1e21_V_per_m2": 1.54, "asymmetry": 0.07, "Vzz_axis": "at right angles to c", "isotope": "63Cu", "quadrupole_coupling_size_MHz": 8.21, "highest_NQR_line_MHz": 4.11}}}, "structure": {"cell": {"a": 3.583, "c": 3.701}, "sites": [["Mn", "1a", 0, 0, 0], ["Ni", "1c", 0.5, 0.5, 0], ["Cu", "2e", 0, 0.5, 0.5]], "relaxed_in": "r²SCAN", "starting_structure": "a calculated one from the Alexandria database"}, "ground_state": {"method": "r²SCAN", "program": "our DFT code", "energy_above_hull_meV_per_atom": 58, "magnetic_order": "ferromagnetic"}, "notes_on_the_results": {"notes": ["Among the atoms of Cu, Vzz lies along 2 different directions.", "By Löwdin's projections, Cu's d orbitals hold 9.74 electrons, and dxy + dx²−y² − (dxz + dyz)/2 − dz² is 0.00, with z along the axis of Vzz. These counts move charge from anions to cations, so they compare only between sites with like neighbours, and to about 0.03 electron. A positive imbalance makes Vzz more positive, but uneven p orbitals, which aren't counted, often outweigh it.", "At Mn and Ni, a coarser mesh of k-points may change the gradient by up to a quarter, or by 0.04 × 10²¹ V/m² where it is small."]}, "run_times": {"this_property": ["Our DFT code, r²SCAN single point with electric field gradients, 2 runs (4 atoms, spin-polarised): 86 s (8,192 k-points) and 2.1 min (20,328 k-points) on 16 vCPUs (Intel Xeon).", "Our DFT code, r²SCAN single point (4 atoms, 4,356 k-points, spin-polarised): 3.1 min on 4 vCPUs (Intel Xeon).", "Together these used 69 vCPU-minutes."]}}